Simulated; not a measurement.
{"formula": "CaAgGa", "space_group": "Imm2", "property": "optical response and colour of a metal", "method": {"name": "r²SCAN", "program": "dft", "known_error": "In our tests on 21 metals, its reflectance near 633 nm missed the measured one by 4 percentage points in the median, but by 19 to 28 in copper, TiN and AuAl₂, and in an earlier test by 38 in VN."}, "notes": ["The spectrum is that of independent particles, without local fields or spin–orbit coupling. The free electrons' damping isn't calculated, but taken as 0.1 eV. The transitions between bands are smeared by 0.1 eV, and their lifetimes, which would smooth peaks and dips, are left out.", "A reflectance is a flat surface's at normal incidence, and the colour is that of its mirror reflection in daylight. They and ε are means over polarisations. The film is free-standing and has that mean ε, and the sunlight is AM1.5G. The sphere is far smaller than the wavelength, and a value for a range is a mean over photon energy.", "r²SCAN puts the filled d bands of Ag too high, so any transitions from them begin too low, in a true metal by some tenths of an eV.", "The lowest plasmon is taken as the first energy at which ε₁ rises through zero with an ε₂ under 2, or under 5 if that zero is sharp. The strongest peak of energy loss can lie far higher. Over 8 eV ε₁ often grazes zero, so the plasmon can be many eV wide, and another zero could have counted. Its energy hasn't been tested against measurement."], "caution": "The crystal's structure or ground state is in some doubt; see the notes after the results.", "structure": {"cell": {"a": 4.615, "b": 7.322, "c": 7.755}, "sites": [["Ca", "2a", 0, 0, 0], ["Ca", "2b", 0, 0.5, 0.1021], ["Ag", "4d", 0, 0.2011, 0.3888], ["Ga", "4d", 0, 0.3191, 0.7162]], "relaxed_in": "r²SCAN", "starting_structure": "a guess, made by putting other elements into another crystal's structure, and relaxing or resizing it with learned potentials"}, "values": {"unscreened_plasma_energy_of_free_electrons_eV": 4.06, "least_unscreened_plasma_energy_over_polarisations_eV": 2.94, "polarisation_of_plasmon_and_onset": "along a", "lowest_plasmon_eV": 11.76, "interband_onset_eV": null, "reflectance_percent": {"450 nm": 63, "550 nm": 63, "633 nm": 61, "650 nm": 62}, "permittivity_at_633_nm": {"ε1": -6.2, "ε2": 21}, "interband_ε2": {"0.5 eV": 29, "0.75 eV": 17, "1 eV": 20, "1.25 eV": 26, "1.5 eV": 37, "2 eV": 20, "3 eV": 7.8, "5 eV": 4.6}, "plasmonic_quality_−ε1/ε2_at_633_nm": 0.29, "colour_CIELAB": {"L*": 83, "a*": -1, "b*": 1, "C*": 1}, "sunlight_absorbed_by_an_opaque_piece_percent": 39, "daylight_through_a_10_nm_film_percent": 23, "width_of_hyperbolic_range_eV": 0.0, "absorption_of_a_small_sphere_in_water_um2_per_um3": {"400 to 700 nm": 20, "700 to 1350 nm": 4.3}, "mean_interband_ε2_from_800_to_2500_nm": 25}, "ground_state": {"method": "r²SCAN", "program": "dft", "energy_above_hull_meV_per_atom": 0, "magnetic_order": "none"}, "notes_on_the_results": {"notes": ["The free electrons' plasma energy is 4.06 eV (4.9 along a, 2.9 along b and 4.1 along c). The plasmon is given for light polarised along a, where the crystal conducts best. That polarisation's ε₁ first rises through zero at 1.15 eV, but with an ε₂ of 21 that is too damped to count as a plasmon. The lowest zero that is sharp, or has little loss, is the plasmon at 11.76 eV.", "Up to 8 eV, the mean ε₂ of the transitions between bands has a local peak of 39 at 1.4 eV. For light polarised along a, the ε₂ of the transitions between bands is already over 1 at 0.3 eV, the lowest energy that is looked at, so no onset is given. A clear window, in which it stays under 1 just above the plasmon, is looked for only where the plasmon lies under 5 eV.", "At 633 nm, depending on the polarisation, it reflects 64% along a, 61% along b and 59% along c, a contrast of 6 points by the unrounded values.", "The absorption of a small sphere of it in water has no strong, clear peak between 0.5 and 5 eV, but rises to 98 μm² per μm³ by 5 eV. The sphere's plasmon needs ε₁ near −3.5 and a small ε₂.", "From 0.66 eV to 1.14 eV, ε₁ is negative for one polarisation and positive for another, and that is the widest of several such stretches. But to count as hyperbolic it has to be larger in size than ε₂ in both, and no such range is 0.05 eV wide. Within that stretch it comes nearest at 0.83 eV, where ε is −15 + 24i along a, 9.5 + 14i along b and −5.1 + 24i along c.", "The remaining notes are on the crystal's structure and ground state.", "Learned potentials relaxed some other structures of this formula and put them higher, and DFT didn't calculate them, so one may still be lower."]}, "run_times": {"this_property": ["r²SCAN single point with independent-particle optics (6 atoms, 500 k-points, 250-point k-mesh for the optics, 91 bands, k·p interpolation between the k-points): 70 s on 4 vCPUs (AMD EPYC)."]}}